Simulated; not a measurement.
{"title": "A matched pair for the selective deposition of TiN: TiI₄, with no inhibitor, on TiN(100) and on Si₃N₄", "precursor": "TiI₄ [titanium tetraiodide]", "series": ["Selective deposition: each precursor, with no inhibitor, on two surfaces. The first is bare TiN(100), and the second is amorphous Si₃N₄ with 4.3 NH₂ and 4.3 NH per nm²"], "method": "Plane-wave PAW DFT, on periodic slabs. Learned potentials quenched any glass and proposed the poses and paths, and r²SCAN+rVV10 refined the lowest, so it gives the structures, bond lengths and charges. The other functionals' energies are single points on those structures, with hybrids only where the slab has a gap. A lower pose or path may exist, and only a few sorts of first reaction were searched.", "known_errors": "Such calculations failed our test of whether they predict a measured selectivity. A kinetic rule, which we fixed beforehand, turned their energies into a call of growth on one surface, on the other, or with no selectivity. It was right for 22 of 50 published cases (44%), where always saying “no selectivity” is right for 25. Of the 25 selective cases it got 6 and had 3 backwards, and it called 9 of the other 25 selective. Where all the functionals agreed it was right for 19 of 38. On 24 further cases it got 11, as does that same guess. This tests the slabs, the energies and that rule together, and says nothing of any one energy's accuracy. The simpler comparisons of rates that are given here weren't tested themselves, and neither they nor the methods' agreement should be read as a forecast of whether or where a film grows. Each surface is one small, ideal patch, which is taken to stay as it is. A rate is that of the most reactive site that was found, however scarce, so a face with few such sites can seem as reactive as one with many. Steps, grain boundaries, dirt, later reactions, the precursor's decomposition in the gas and the growth of nuclei are left out, so a ratio of first steps' rates isn't a film's selectivity. This method's transition states missed our check against measurements: r²SCAN+rVV10 put 18 of 19, mostly of small molecules on silicon and metals, lower against the gas than experiments do, and was off by 0.38 eV on average (76% of their mean size, or 3.7 decades in a rate at 250 °C), and rev-vdW-DF2 by 0.30 eV (59%). A second check judged r²SCAN+rVV10's mean errors by pass marks that we fixed beforehand. Its measurements are mostly of small molecules, and its desorptions mostly of weakly bound ones, near 200 K. The 55 free-energy barriers to desorption from metals were 22% off, mostly too high, which passes, but is no better than guessing one value for all (rev-vdW-DF2 was 30% off, mostly too low, and misses). Without Au and Ag r²SCAN+rVV10's error is 32%, which would miss. The 31 on bare oxides and graphite were 18% off, which passes (rev-vdW-DF2 was 29% off, and misses). The 20 prefactors of desorption were 1.5 decades off, mostly too high, which only just passes, but is no better than guessing one value for all. The 16 free-energy barriers to a first reaction on metals were 26% off, mostly too low, which misses (rev-vdW-DF2 was 26% off, mostly too low, and misses). The 14 free-energy barriers to a layer's decomposition on metals were 51% off, mostly too high, which misses, and is no better than guessing one value for all (rev-vdW-DF2 was 50% off, and misses). The worst was four times too high, in a perfect layer that left its fragments no free site, and 3 more layers gave no value. The 10 chances that a precursor reacts at a collision were 4.2 decades off, too high in 8, which misses, and is no better than guessing one value for all (rev-vdW-DF2 was 4.0 decades off, too high in 8, and misses). About half of those references are our estimates from the dose that saturates a face, whereas the calculation is for its best site. The 12 chances that H₂ or CH₄ reacts at a collision with a metal were 1.6 decades off, too high in 12, which passes (rev-vdW-DF2 was 1.0 decades off, too high in 10, and passes). The 43 full layers' densities were 27% off, which misses. On metals the outcome was right for 42 of 43 molecules that react on heating, and 18 of 27 that leave whole, which misses. Another 5 of its slowest cases hadn't ended. No rate was checked for a precursor of Mo, Ru or Hf, on a native oxide, or for any precursor on a layer. The Si₃N₄ slab isn't in its lowest form. The values here count from the slab as it was prepared, unless they say otherwise.", "definitions": "Energies are electronic ones, in eV, with no zero-point term. A binding energy, a top and a reaction energy count from the surface and the molecule apart, and are negative where they lie lower. A reaction's top is its highest saddle, or what stands in for one, and its products may lie higher still. Its barrier is that top above the whole molecule's bound state, as it's given. No barrier was searched between that state and the gas or a path's start, so the desorption barrier is taken as the binding's size. A reaction's values are those of the site where its path was followed, and its product may lie lower at another. A table of the fastest reaction's rates takes each method's own fastest at each temperature. A star marks what is bound to the surface, and ·H a molecule or ligand that has taken up a hydrogen.", "rates": {"about": "Rates are by transition-state theory, from each named method's energies on r²SCAN+rVV10's structures, with a value for each temperature. The spread is the range of the methods' logarithms. rev-vdW-DF2 and optB88-vdW are close kin, so their agreement shows little. Gases are ideal, with their translation, rigid rotation, symmetry number and spin. Calculated vibrations are r²SCAN+rVV10's harmonic ones, of the whole molecule and of the surface's light atoms that it engages. A small imaginary one counts as real, and any under 50 cm⁻¹ is raised to that. Every site is taken to cover 0.2 nm², to match the calculated one, to ignore its neighbours and to trap each molecule that strikes it while it's empty. Desorption follows from that by detailed balance. “At once” marks a constant over kT/h, about 10¹³ s⁻¹, where this theory fails and no spread is given. A reaction's rate is how fast an unreacted site is converted for good, if that were its only reaction. A product can fall back until its by-product leaves, or until a further step uses it up, which is assumed to take a second. Only the time that a site spends unreacted is counted, so a rate can exceed that step's. The rate includes the wait for a molecule, so it can't exceed the collisions, and methods that all reach that limit may still differ on the barrier. Tunnelling, other conformers and a weakly bound molecule's free gliding are left out, so the spread isn't the whole error. These are single steps on an ideal face, and not rates of growth.", "celsius": [250, 400, 550], "pressures_Pa": {"precursor": 10}}, "surfaces": {"TiN(100)": {"is": "bare TiN(100)", "work_function_eV": {"r²SCAN+rVV10": 2.79}}, "Si₃N₄": {"is": "amorphous Si₃N₄ with 4.3 NH₂ and 4.3 NH per nm²", "note": "This is one patch of 1.2 nm² of one glass, whose sites differ from each other and from other patches'. Its top has tetrahedra that share an edge, which may be unusually reactive.", "slab's_band_edges_from_the_vacuum_eV": {"r²SCAN+rVV10": {"highest_filled": -4.53, "lowest_empty": -0.76}, "HSE06-D3(BJ)": {"highest_filled": -5.15, "lowest_empty": -0.75}}}}, "precursor_on_the_clean_surfaces": {"TiN(100)": {"cell": "1.16 nm², 104 atoms before the gas, 3×3 k-points and 510 eV", "whole_molecule": {"held_by": "1 bond between its Ti and the face's N and 4 bonds between its I and the face's Ti", "shortest_distances_Å": {"its Ti to the face's N": 1.98, "its I to the face's Ti": 2.88}, "its_most_stretched_bond": "Ti–I, by 10%", "bader_charge_of_the_bound_molecule_e": -0.89, "binding_energy_eV": {"r²SCAN+rVV10": -4.49, "rev-vdW-DF2": -3.84, "optB88-vdW": -4.01, "spread": "0.65 eV (14%)"}, "vibrations": "calculated", "desorption": {"log10_prefactor_per_second_at_400_C": 18.1, "log10_rate_constant_per_second": {"r²SCAN+rVV10": [-23.8, -14.4, -8.5], "rev-vdW-DF2": [-17.6, -9.6, -4.5], "optB88-vdW": [-19.1, -10.8, -5.6], "spread": [6.2, 4.8, 4.0]}}}, "fastest_reaction_by_r²SCAN+rVV10_at_400_C": {"equation": "TiI₄ → TiI₃* + I*", "doubts": ["Some of these results are doubtful; see the notes after them."], "sort": "scission of its Ti–I bond", "lengths_at_its_top_Å": {"Ti–I, parting": 4.3}, "bader_charge_of_the_gas's_atoms_at_its_end_e": -0.94, "barrier_eV": {"r²SCAN+rVV10": 0.75, "rev-vdW-DF2": 0.74, "optB88-vdW": 0.71, "spread": "0.04 eV (5%)"}, "top_eV": {"r²SCAN+rVV10": -3.74, "rev-vdW-DF2": -3.1, "optB88-vdW": -3.3, "spread": "0.64 eV (17%)"}, "reaction_energy_eV": {"r²SCAN+rVV10": -3.81, "rev-vdW-DF2": -3.14, "optB88-vdW": -3.34, "spread": "0.67 eV (18%)"}, "vibrations": "calculated", "log10_prefactor_per_second_at_400_C": 13.1, "notes_on_the_results": {"doubts": ["By r²SCAN+rVV10 at 400 °C its product mostly falls back, so its rate rests on the assumed further step, and would be higher if that is quicker."]}}, "log10_rate_of_the_fastest_reaction_per_site_per_second": {"r²SCAN+rVV10": [-5.7, -4.3, -3.3], "rev-vdW-DF2": [-6.0, -4.4, -3.5], "optB88-vdW": [-5.6, -4.2, -3.2], "spread": [0.4, 0.2, 0.3]}}, "Si₃N₄": {"cell": "1.16 nm², 105 atoms before the gas, 1×1 k-points and 510 eV", "doubts": ["Some of these results are doubtful; see the notes after them."], "whole_molecule": {"held_by": "1 bond between its Ti and the face's N and 3 hydrogen bonds between its I and the face's H", "shortest_distances_Å": {"its Ti to the face's N": 1.84, "its I to the face's H": 2.51}, "its_most_stretched_bond": "Ti–I, by 12%", "bader_charge_of_the_bound_molecule_e": -0.38, "binding_energy_eV": {"r²SCAN+rVV10": -1.93, "rev-vdW-DF2": -1.7, "optB88-vdW": -1.91, "HSE06-D3(BJ)": -2.61, "ωB97M-V": -2.24, "spread": "0.91 eV (47%)"}, "vibrations": "calculated", "desorption": {"log10_prefactor_per_second_at_400_C": 18.1, "log10_rate_constant_per_second": {"r²SCAN+rVV10": [1.0, 4.8, 7.2], "rev-vdW-DF2": [3.2, 6.5, 8.6], "optB88-vdW": [4.9, 7.3], "HSE06-D3(BJ)": [-5.6, -0.3, 3.0], "ωB97M-V": [-2.0, 2.5, 5.3]}}}, "fastest_reaction_by_r²SCAN+rVV10_at_400_C": {"equation": "N–H* + TiI₄ → N–TiI₃* + HI", "sort": "exchange of its I with the face's N–H", "lengths_at_its_top_Å": {"N–H, parting": 1.02, "Ti–I, parting": 3.55, "Ti–N, forming": 2.25}, "barrier_eV": {"rev-vdW-DF2": 1.06, "optB88-vdW": 1.08, "HSE06-D3(BJ)": 1.26}, "top_eV": {"rev-vdW-DF2": -0.64, "HSE06-D3(BJ)": -1.35}, "reaction_energy_with_the_by_product_in_the_gas_eV": {"r²SCAN+rVV10": -0.54, "rev-vdW-DF2": -0.38, "optB88-vdW": -0.5, "HSE06-D3(BJ)": -0.95, "spread": "0.57 eV (106%)"}, "desorption_barrier_of_the_by_product_eV": {"r²SCAN+rVV10": 1.02, "rev-vdW-DF2": 0.92, "optB88-vdW": 1.0, "HSE06-D3(BJ)": 1.16, "spread": "0.24 eV (24%)"}, "vibrations": "calculated", "log10_prefactor_per_second_at_400_C": 11.7, "notes_on_the_results": {"doubts": ["Bonds other than its own changed too, and the energies include that.", "At its path's end the HI has given its proton to another atom, so its desorption energy includes its forming again."]}}, "log10_rate_of_the_fastest_reaction_per_site_per_second": {"rev-vdW-DF2": [1.6, 0.6], "optB88-vdW": [1.5], "HSE06-D3(BJ)": [-0.3, 2.3, 3.6]}, "notes_on_the_results": {"doubts": ["One of the face's protons moved to, or well towards, another atom under the bound molecule. The binding includes that, and no barrier to it was searched for."]}}}, "comparison": {"about": "These are calculated steps on ideal slabs, and no forecast of whether or where a film grows, even where the methods agree. A rule that we built on such steps called 22 of 50 published cases of selective deposition rightly (44%), where always saying “no selectivity” gets 25. What follows comes from the same states as the rates above. The precursor's uptake is how often an empty site gains it for at least a second. Where the bound molecule stays that long, every collision is assumed to count, less any that a calculated saddle before that state turns back. Otherwise it's the collisions times the chance of its likeliest reaction that leaves its central atom there. It has a range where a product can fall back or carry that atom off, or where the whole molecule, if it ignored its neighbours, would fill most sites but leaves within a second, as the further step that uses that state up takes a second or no time. Where r²SCAN+rVV10 has a by-product leave within that second, its calculated exit is the further step, and gives no range.", "log10_of_the_precursor's_uptake_on_TiN(100)_over_that_on_Si₃N₄": {"rev-vdW-DF2": ["0.0 to 1.5", 2.6, 3.3]}, "at_400_C": "By r²SCAN+rVV10, on TiN(100) the precursor binds by 4.5 eV and stays, and is assumed to be taken up at every collision, which is an upper limit, as any barrier on its way in is left out. On Si₃N₄ the precursor is taken up by reacting (N–H* + TiI₄ → N–TiI₃* + HI), at about 10^3 s⁻¹. Its calculated uptake is at least tenfold faster on TiN(100) by all 3 methods. It's over 1 s⁻¹ on both by all 3 methods."}, "run_times": {"about": "Measured hours of all the calculations that this pair draws on, most of which other records share. A card is a GPU.", "programs": ["dft", "dft", "PET-MAD-S 1.6.0", "simple-dftd3 1.7"], "r²SCAN+rVV10": {"core_hours": 300.02}, "rev-vdW-DF2": {"core_hours": 18.92}, "optB88-vdW": {"core_hours": 15.81}, "HSE06-D3(BJ)": {"core_hours": 6.63}, "ωB97M-V": {"core_hours": 6.14, "card_hours": 0.01}, "searches, and other runs": {"core_hours": 51.5, "card_hours": 0.04}}}